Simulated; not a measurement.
{"formula": "BaAu", "space_group": "Pm-3m", "property": "optical response and colour of a metal", "method": {"name": "r²SCAN", "program": "dft", "known_error": "In our tests on 21 metals, its reflectance near 633 nm missed the measured one by 4 percentage points in the median, but by 19 to 28 in copper, TiN and AuAl₂, and in an earlier test by 38 in VN."}, "notes": ["The spectrum is that of independent particles, without local fields or spin–orbit coupling. The free electrons' damping isn't calculated, but taken as 0.1 eV. The transitions between bands are smeared by 0.1 eV, and their lifetimes, which would smooth peaks and dips, are left out.", "A reflectance is a flat surface's at normal incidence, and the colour is that of its mirror reflection in daylight. They and ε are means over polarisations. The film is free-standing and has that mean ε, and the sunlight is AM1.5G. The sphere is far smaller than the wavelength, and a value for a range is a mean over photon energy. The dip is the lowest clear local minimum from 390 to 750 nm, and its place is only rough.", "r²SCAN puts the filled d bands of Au too high, so any transitions from them begin too low, in a true metal by some tenths of an eV.", "The lowest plasmon is taken as the first energy at which ε₁ rises through zero with an ε₂ under 2, or under 5 if that zero is sharp. The strongest peak of energy loss can lie far higher."], "values": {"unscreened_plasma_energy_of_free_electrons_eV": 5.41, "lowest_plasmon_eV": 2.77, "interband_onset_eV": null, "width_of_clear_window_above_plasmon_eV": 0.0, "reflectance_percent": {"450 nm": 24, "550 nm": 37, "633 nm": 42, "650 nm": 44}, "permittivity_at_633_nm": {"ε1": -1.9, "ε2": 6.4}, "dip_in_reflectance": {"wavelength_nm": 420, "reflectance_percent": 9}, "interband_ε2": {"0.5 eV": 1.7, "0.75 eV": 1.1, "1 eV": 3.8, "1.25 eV": 5.3, "1.5 eV": 6.7, "2 eV": 5.9, "3 eV": 1.5, "5 eV": 5.6}, "plasmonic_quality_−ε1/ε2_at_633_nm": 0.29, "colour_CIELAB": {"L*": 68, "a*": -8, "b*": 19, "C*": 20}, "sunlight_absorbed_by_an_opaque_piece_percent": 47, "daylight_through_a_10_nm_film_percent": 54, "absorption_of_a_small_sphere_in_water_um2_per_um3": {"400 to 700 nm": 32, "700 to 1350 nm": 15}, "mean_interband_ε2_from_800_to_2500_nm": 3.7}, "structure": {"cell": {"a": 3.989}, "sites": [["Ba", "1a", 0, 0, 0], ["Au", "1b", 0.5, 0.5, 0.5]], "relaxed_in": "r²SCAN", "starting_structure": "a calculated one from the Alexandria database"}, "ground_state": {"method": "r²SCAN", "program": "dft", "energy_above_hull_meV_per_atom": 27, "magnetic_order": "none"}, "notes_on_the_results": {"notes": ["With the transitions between bands, the lowest plasmon lies at 2.77 eV, where the mean ε₁ rises through zero and ε₂, with the free electrons' part, is 2.6. With such a loss a zero counts only if its width is under a fifth of its energy, and this one's width is 0.54 eV.", "Up to 8 eV, the mean ε₂ of the transitions between bands has local peaks of 7.2 at 1.6 eV, 9.0 at 3.7 eV, 7.5 at 4.6 eV and 5.0 at 6.7 eV. It is already over 1 at 0.3 eV, the lowest energy that is looked at, so no onset is given. It is over 1 at the plasmon, so no clear window, in which it would stay under 1, opens there.", "Between 0.5 and 5 eV, a small sphere of it in water absorbs with its most prominent peak at 2.62 eV, where its cross-section for each volume is 54 μm² per μm³ and ε is −1.2 + 3.8i. By 5 eV that cross-section has risen further, to 81. The sphere's plasmon needs ε₁ near −3.5 and a small ε₂.", "The remaining notes are on the crystal's structure and ground state.", "The crystal lies 27 meV per atom above another structure of this formula, a measured one (COD 1510584) in space group Pnma."]}, "run_times": {"this_property": ["r²SCAN single point with independent-particle optics (2 atoms, 11×11×11 k-mesh, 40 bands, k·p interpolation between the k-points): 19 s on 4 vCPUs (Intel Xeon)."]}}